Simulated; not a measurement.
{"formula": "RbLi(NO3)2", "space_group": "C2/c", "property": "band gap", "method": {"name": "HSE06, without phonons or spin–orbit coupling, but for the values that name the coupling", "program": "dft", "known_error": "In our tests on crystals other than halides to which it gave 4 to 6 eV, HSE06 missed 14 measured band gaps by 0.4 eV on average, nearly always too narrow, and 28 edges of absorption by as much, either way."}, "notes": ["The nitrate ion also absorbs light near 4.1 eV, by an excitation within the ion, which a band gap leaves out (in water at 303 nm: Holliman et al., 2017, Sci. Rep. 7, 11105).", "HSE06's band edges were sought on its k-mesh, at points where the ground state's bands lie at or near their edges, and where its own levels pointed to a narrower gap. So a place that symmetry doesn't fix is usually taken from those bands, and is only rough.", "Coordinates of k are in the reciprocal axes of the conventional cell."], "structure": {"cell": {"a": 8.256, "b": 11.63, "c": 6.261, "beta": 108.15}, "sites": [["Rb", "4e", 0, 0.1398, 0.25], ["Li", "4e", 0, 0.5651, 0.25], ["N", "8f", 0.1971, 0.3853, 0.2113], ["O", "8f", 0.0613, 0.3671, 0.054], ["O", "8f", 0.2008, 0.1937, 0.7143], ["O", "8f", 0.2256, 0.4848, 0.2961]], "relaxed_in": "r²SCAN", "starting_structure": "a calculated one from the Alexandria database"}, "values": {"band_gap_eV": 5.33, "gap_type": "indirect, but nearly direct", "valence_top_at": "near k = (0.49, 0, 0.12)", "conduction_bottom_at": "near k = (0.17, 1, −0.08)", "least_direct_gap_eV": 5.34, "least_direct_gap_at": "near k = (0.28, 1, −0.11)", "band_gap_with_spin_orbit_eV": 5.33}, "ground_state": {"method": "r²SCAN", "program": "dft", "energy_above_hull_meV_per_atom": 28, "band_gap_eV": 3.82, "magnetic_order": "none"}, "notes_on_the_results": {"notes": ["At their nearest, the two edges' k-points lie 0.26 Å⁻¹ apart.", "Spin–orbit coupling doesn't change the gap in r²SCAN on this structure, and so is taken not to change HSE06's."]}, "run_times": {"this_property": ["HSE06 single point with band energies (20 atoms, 3×3×3 k-mesh, bands at 8 k-points): 24 s on 16 vCPUs (Intel Xeon).", "r²SCAN+SOC single point with band energies (20 atoms, 36 k-points, with a search for the band edges over many further k-points): 18 s on 16 vCPUs (Intel Xeon).", "Together these used 11 vCPU-minutes.", "Of these, the runs added for a study of the band edges with spin–orbit coupling (methods run: r²SCAN+SOC) used 4.8 vCPU-minutes.", "A calculation may also rest on runs that weren't added for it."]}}